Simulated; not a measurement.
{"material": "amorphous Nb₀.₉Si₀.₁O₂.₄₅ on monolayer MoSe₂", "family": "amorphous insulators on monolayer channels", "design": {"channel": "MoSe2", "host": "Nb", "guest": "Si", "share": 0.1, "nitrogen": 0}, "what": "one periodic stack of amorphous Nb₀.₉Si₀.₁O₂.₄₅ and monolayer MoSe₂, with two interfaces", "formula": "Mo12Nb30H8O85Se24Si3", "method": "A stack is periodic, with one perfect trigonal prismatic sheet of 12 formula units between the two faces of a film of the insulator. The film was melted and quenched alone by the learned potential PET-MAD, with every mass set to 25 u, and four hydrogens on each face, which extra anions balance (two H₂O in an oxide). Restraints kept it within 21 Å, the anions apart, and each hydrogen on an anion near its face. That potential, with D3's dispersion, laid the sheet on the film and set the stack's height. Then r²SCAN+rVV10 relaxed its atoms for up to about eight steps at Γ, and r²SCAN at one other k-point lined up the sheet and the film's middle by the potentials at their atoms. The insulator's edges are medians over 6 cells of the glass alone, which PET-MAD quenched and r²SCAN relaxed. They are from PBE0 with 1/ε∞ of exact exchange, in one snapshot of PET-MAD's zero-point and 300 K vibrations. The sheet is cut from the 2H crystal, as r²SCAN+rVV10 relaxes that. Its edges are the free sheet's in HSE06, each moved as spin–orbit coupling moves r²SCAN's. The code is our DFT code, but for the crystal, the spin–orbit shifts and the glass's ε∞, which are VASP's.", "check_against_measurements": {"summary": "This method failed its check, against 20 barriers for holes by photoemission on MoS₂ and WS₂ of one or more layers. A change of insulator was 1.31 eV off (root mean square), where 0.5 was allowed and predicting no change gives 1.28. The values were 1.0 eV off, and the worst, one each of TiO₂ and ZnO, 2.5 eV. Three changes of channel on silica were 0.95 eV off, against 0.57. Six conduction edges by internal photoemission were from 0.4 eV too low to 1.4 eV too high. These figures are from before hydrogen was tethered to the anions in the melt. The channel's gap, which the barrier for electrons subtracts, is unchecked, as are the density, the permittivity and the bonds.", "properties": {}}, "caveats": ["The barriers rest on the dipoles of the film's faces, which the potential and the assumed amount of hydrogen set, and the standard errors leave that out. The potential feels no long-range field, and nothing keeps a film unpolarised. So a stack's barriers are for the film's middle, between faces whose own can differ by 2 eV. An insulator that is grown on a sheet may meet it quite differently, and its screening of the sheet's gap isn't included.", "A stack has a gap if r²SCAN gives it over 0.3 eV at its one k-point. The others are averaged in, and the mean is unsound if they are the majority.", "By our own rule, a cell is partly crystallised if its cations' strongest Bragg peak is over half a perfect crystal's. Glassy ones have 0.15 to 0.4 of it, and some lie between.", "The hybrid's gaps of these glasses can miss those of real films by about 2 eV either way. Silica's is 9.9 eV against a measured 8.9 (Afanas'ev and Stesmans, 2000).", "The quick quench leaves defects in some films, such as molecules of water, or silicon with under four anions."], "this_stack": {"electron_barrier_ev": 0.95, "hole_barrier_ev": 2.471, "r2scan_gap_at_one_k_point_ev": 1.791}, "mean_of_all_stacks": {"electron_barrier_ev": -0.085, "hole_barrier_ev": 3.506, "percent_with_a_gap": 100.0}, "partly_crystallised": false, "strongest_bragg_peak_of_the_cations": 0.231, "closest_pair_across_without_hydrogen": {"atoms": "Se–O", "angstrom": 3.17}, "hydrogens_on_no_anion": 0, "oxygens_with_two_or_more_hydrogens": 1, "silicons_with_under_four_anions": 0, "quench_ps": 14.4, "structure_from_learned_potential": {"lattice_angstrom": [[11.46, 0.0, 0.0], [-5.73, 9.924, 0.0], [0.0, 0.0, 27.64]], "sites_fractional": [["Mo", 0.1615, 0.6784, 0.0519], ["Se", 0.8287, 0.3448, 0.9918], ["Se", 0.8287, 0.3455, 0.1117], ["Mo", 0.3289, 0.012, 0.0521], ["Se", 0.9956, 0.6785, 0.9916], ["Se", 0.9949, 0.6803, 0.1106], ["Mo", 0.1622, 0.1783, 0.052], ["Se", 0.8279, 0.8448, 0.9915], ["Se", 0.8293, 0.8458, 0.1113], ["Mo", 0.3291, 0.5111, 0.0522], ["Se", 0.9958, 0.1782, 0.9919], ["Se", 0.9946, 0.1779, 0.1115], ["Mo", 0.4949, 0.8444, 0.052], ["Se", 0.1627, 0.5117, 0.9922], ["Se", 0.1618, 0.5114, 0.1115], ["Mo", 0.4955, 0.3447, 0.0522], ["Se", 0.1635, 0.0131, 0.992], ["Se", 0.1615, 0.0113, 0.1116], ["Mo", 0.6626, 0.6785, 0.052], ["Se", 0.3292, 0.3449, 0.9923], ["Se", 0.3287, 0.3445, 0.1119], ["Mo", 0.8284, 0.0112, 0.0514], ["Se", 0.4952, 0.6771, 0.9926], ["Se", 0.4957, 0.6784, 0.1118], ["Mo", 0.6619, 0.1783, 0.0518], ["Se", 0.328, 0.8453, 0.9924], ["Se", 0.3281, 0.8445, 0.1119], ["Mo", 0.8289, 0.5119, 0.0517], ["Se", 0.4952, 0.1784, 0.9922], ["Se", 0.4958, 0.1783, 0.1119], ["Mo", 0.9954, 0.8463, 0.0511], ["Se", 0.6618, 0.5114, 0.9921], ["Se", 0.6627, 0.5119, 0.1117], ["Mo", 0.995, 0.3445, 0.0518], ["Se", 0.6611, 0.0111, 0.9919], ["Se", 0.662, 0.0117, 0.1115], ["O", 0.5958, 0.3416, 0.6368], ["Nb", 0.5265, 0.6373, 0.7071], ["O", 0.8982, 0.9139, 0.7163], ["O", 0.9688, 0.6892, 0.5157], ["Si", 0.6564, 0.799, 0.3899], ["O", 0.678, 0.2662, 0.7416], ["O", 0.6326, 0.7428, 0.4452], ["O", 0.3979, 0.9722, 0.8328], ["O", 0.3806, 0.6251, 0.3056], ["O", 0.8373, 0.0233, 0.6288], ["O", 0.083, 0.8726, 0.3686], ["O", 0.935, 0.8132, 0.6208], ["Nb", 0.4543, 0.8389, 0.827], ["O", 0.0886, 0.103, 0.3864], ["O", 0.9395, 0.4002, 0.3903], ["Nb", 0.8225, 0.4968, 0.525], ["O", 0.6906, 0.6868, 0.6625], ["O", 0.9061, 0.0539, 0.4513], ["Nb", 0.3818, 0.7755, 0.5664], ["O", 0.3925, 0.4957, 0.7467], ["O", 0.051, 0.654, 0.4246], ["O", 0.4633, 0.5029, 0.6549], ["O", 0.469, 0.7467, 0.5189], ["O", 0.5192, 0.9777, 0.756], ["Nb", 0.1374, 0.7414, 0.4918], ["O", 0.0312, 0.3044, 0.5854], ["Nb", 0.9262, 0.6333, 0.6378], ["O", 0.7679, 0.172, 0.5397], ["Nb", 0.2065, 0.5197, 0.3282], ["O", 0.4731, 0.3879, 0.5576], ["O", 0.4844, 0.9861, 0.5584], ["O", 0.6007, 0.0931, 0.6648], ["O", 0.1811, 0.9841, 0.8727], ["O", 0.8634, 0.1001, 0.7593], ["O", 0.7246, 0.9343, 0.5432], ["O", 0.4515, 0.1658, 0.4893], ["O", 0.6107, 0.6761, 0.352], ["O", 0.6803, 0.1808, 0.8414], ["O", 0.0105, 0.5777, 0.2061], ["O", 0.6358, 0.8901, 0.814], ["O", 0.8052, 0.6168, 0.3866], ["Nb", 0.2098, 0.0047, 0.4122], ["O", 0.4123, 0.4442, 0.3791], ["O", 0.5616, 0.0082, 0.4613], ["O", 0.0864, 0.6121, 0.3295], ["O", 0.2488, 0.8976, 0.4564], ["O", 0.3924, 0.6892, 0.7057], ["O", 0.6641, 0.3168, 0.5297], ["Nb", 0.7667, 0.8855, 0.7709], ["O", 0.7564, 0.4601, 0.2366], ["O", 0.4922, 0.8258, 0.6232], ["Nb", 0.5147, 0.3539, 0.4868], ["O", 0.1762, 0.3511, 0.3468], ["O", 0.9171, 0.6487, 0.2983], ["O", 0.9961, 0.081, 0.538], ["O", 0.3444, 0.6785, 0.8015], ["Nb", 0.0857, 0.4683, 0.6171], ["Nb", 0.2545, 0.3092, 0.405], ["O", 0.3263, 0.8819, 0.6856], ["O", 0.8328, 0.3512, 0.2989], ["O", 0.7721, 0.5563, 0.5916], ["Nb", 0.0118, 0.1587, 0.797], ["O", 0.3592, 0.3565, 0.4681], ["O", 0.1039, 0.9987, 0.4691], ["Nb", 0.9809, 0.6845, 0.3661], ["Nb", 0.7091, 0.2982, 0.671], ["O", 0.4512, 0.7984, 0.8937], ["Nb", 0.254, 0.0287, 0.8092], ["O", 0.3699, 0.9934, 0.3793], ["Nb", 0.1572, 0.7561, 0.7139], ["O", 0.8929, 0.1515, 0.3632], ["Si", 0.9685, 0.9904, 0.4892], ["O", 0.6954, 0.5338, 0.4969], ["O", 0.1214, 0.3463, 0.7781], ["O", 0.0993, 0.4678, 0.27], ["O", 0.0022, 0.7537, 0.6988], ["O", 0.8606, 0.3132, 0.6469], ["O", 0.2171, 0.5698, 0.3951], ["O", 0.1804, 0.6028, 0.4909], ["O", 0.5829, 0.3884, 0.4229], ["O", 0.8194, 0.5039, 0.681], ["Nb", 0.7997, 0.2459, 0.3561], ["O", 0.1596, 0.1193, 0.7914], ["Nb", 0.0731, 0.4711, 0.4406], ["O", 0.1006, 0.6399, 0.6545], ["Nb", 0.6696, 0.7732, 0.5143], ["Nb", 0.5755, 0.4941, 0.6058], ["O", 0.1339, 0.6085, 0.7502], ["O", 0.6429, 0.8641, 0.7049], ["O", 0.5611, 0.8657, 0.3823], ["Nb", 0.5384, 0.019, 0.3892], ["O", 0.816, 0.9006, 0.3772], ["Nb", 0.5092, 0.9141, 0.6822], ["O", 0.6132, 0.428, 0.3161], ["Nb", 0.5677, 0.1404, 0.787], ["Nb", 0.96, 0.5208, 0.2722], ["O", 0.68, 0.2082, 0.4079], ["Nb", 0.8787, 0.1238, 0.5704], ["Nb", 0.6085, 0.5067, 0.3692], ["O", 0.6174, 0.6563, 0.5673], ["O", 0.9144, 0.438, 0.4852], ["O", 0.6352, 0.0902, 0.3306], ["O", 0.428, 0.1818, 0.7909], ["Si", 0.9292, 0.0522, 0.3931], ["O", 0.8561, 0.8363, 0.5012], ["O", 0.2511, 0.5867, 0.5906], ["O", 0.1544, 0.4456, 0.6817], ["O", 0.2344, 0.8014, 0.5519], ["Nb", 0.5804, 0.114, 0.514], ["O", 0.1213, 0.3378, 0.4441], ["O", 0.324, 0.186, 0.3999], ["O", 0.1858, 0.8845, 0.7689], ["O", 0.9651, 0.5219, 0.5863], ["O", 0.9637, 0.1985, 0.8589], ["O", 0.6608, 0.6962, 0.7605], ["O", 0.9055, 0.95, 0.8149], ["Nb", 0.2323, 0.5101, 0.7417], ["Nb", 0.8313, 0.865, 0.6555], ["H", 0.0849, 0.5673, 0.1955], ["H", 0.4676, 0.6466, 0.3204], ["H", 0.6944, 0.4406, 0.2649], ["H", 0.7606, 0.5368, 0.2207], ["H", 0.0193, 0.2841, 0.8745], ["H", 0.5001, 0.8656, 0.9182], ["H", 0.0933, 0.9709, 0.8805], ["H", 0.7633, 0.1797, 0.8469]]}, "structure_after_r2scan": {"lattice_angstrom": [[11.46, 0.0, 0.0], [-5.73, 9.924, 0.0], [0.0, 0.0, 27.64]], "sites_fractional": [["Mo", 0.074, 0.6396, 0.0474], ["Se", 0.7406, 0.3065, 0.9873], ["Se", 0.7414, 0.3072, 0.108], ["Mo", 0.2413, 0.9727, 0.0473], ["Se", 0.9074, 0.6393, 0.9872], ["Se", 0.9071, 0.6398, 0.1075], ["Mo", 0.0746, 0.1398, 0.0473], ["Se", 0.7399, 0.8055, 0.9871], ["Se", 0.7409, 0.806, 0.1077], ["Mo", 0.2406, 0.4722, 0.0475], ["Se", 0.908, 0.1399, 0.9873], ["Se", 0.9079, 0.1396, 0.1075], ["Mo", 0.4066, 0.8052, 0.0476], ["Se", 0.074, 0.4727, 0.9873], ["Se", 0.074, 0.4726, 0.1074], ["Mo", 0.4072, 0.3058, 0.0474], ["Se", 0.0741, 0.9726, 0.9874], ["Se", 0.074, 0.9725, 0.1073], ["Mo", 0.5739, 0.6395, 0.0476], ["Se", 0.241, 0.3062, 0.9871], ["Se", 0.2406, 0.3057, 0.1076], ["Mo", 0.7416, 0.9725, 0.0475], ["Se", 0.4067, 0.6383, 0.9877], ["Se", 0.4069, 0.6389, 0.1078], ["Mo", 0.5743, 0.1411, 0.0479], ["Se", 0.2408, 0.8059, 0.9871], ["Se", 0.2405, 0.806, 0.1076], ["Mo", 0.7409, 0.473, 0.0474], ["Se", 0.408, 0.1397, 0.9873], ["Se", 0.4069, 0.1395, 0.1078], ["Mo", 0.9068, 0.8058, 0.0472], ["Se", 0.5739, 0.4728, 0.9874], ["Se", 0.5741, 0.4726, 0.1076], ["Mo", 0.907, 0.3062, 0.0475], ["Se", 0.5746, 0.9745, 0.9887], ["Se", 0.5743, 0.9728, 0.1076], ["O", 0.6007, 0.3404, 0.6368], ["Nb", 0.5536, 0.6361, 0.7069], ["O", 0.9217, 0.9085, 0.7172], ["O", 0.9942, 0.7068, 0.5209], ["Si", 0.6957, 0.8262, 0.3911], ["O", 0.6815, 0.2484, 0.7373], ["O", 0.6753, 0.7761, 0.4471], ["O", 0.4125, 0.9646, 0.8267], ["O", 0.4145, 0.6533, 0.3053], ["O", 0.8686, 0.0202, 0.6288], ["O", 0.1086, 0.8944, 0.3764], ["O", 0.962, 0.807, 0.6264], ["Nb", 0.4742, 0.8331, 0.8239], ["O", 0.1212, 0.1311, 0.3859], ["O", 0.9689, 0.4229, 0.3946], ["Nb", 0.8532, 0.5082, 0.5275], ["O", 0.7159, 0.6748, 0.6646], ["O", 0.9374, 0.0884, 0.451], ["Nb", 0.4231, 0.802, 0.5655], ["O", 0.4148, 0.4905, 0.7462], ["O", 0.0858, 0.6749, 0.4281], ["O", 0.4803, 0.5107, 0.6522], ["O", 0.5052, 0.7621, 0.5188], ["O", 0.5528, 0.9708, 0.759], ["Nb", 0.1602, 0.7548, 0.4959], ["O", 0.0522, 0.3262, 0.5956], ["Nb", 0.9418, 0.6221, 0.6424], ["O", 0.8042, 0.1872, 0.5268], ["Nb", 0.2395, 0.5446, 0.3278], ["O", 0.5022, 0.4091, 0.5547], ["O", 0.5232, 0.0073, 0.5582], ["O", 0.5789, 0.0738, 0.6694], ["O", 0.2276, 0.9995, 0.8786], ["O", 0.8835, 0.096, 0.7589], ["O", 0.7461, 0.9551, 0.5482], ["O", 0.486, 0.1843, 0.4854], ["O", 0.649, 0.7003, 0.3544], ["O", 0.693, 0.174, 0.8411], ["O", 0.0461, 0.6198, 0.2086], ["O", 0.6538, 0.8726, 0.8146], ["O", 0.8384, 0.6341, 0.3885], ["Nb", 0.2373, 0.0309, 0.4179], ["O", 0.4462, 0.4626, 0.3757], ["O", 0.5756, 0.0065, 0.4613], ["O", 0.118, 0.6342, 0.3321], ["O", 0.2624, 0.9196, 0.4647], ["O", 0.4197, 0.6893, 0.7088], ["O", 0.6938, 0.3303, 0.5291], ["Nb", 0.7883, 0.8783, 0.7706], ["O", 0.7945, 0.4845, 0.2358], ["O", 0.5137, 0.831, 0.6253], ["Nb", 0.5518, 0.3745, 0.4846], ["O", 0.208, 0.3759, 0.3457], ["O", 0.953, 0.6788, 0.3011], ["O", 0.018, 0.1259, 0.541], ["O", 0.363, 0.6653, 0.8017], ["Nb", 0.1358, 0.4995, 0.6195], ["Nb", 0.288, 0.3315, 0.4037], ["O", 0.3345, 0.8641, 0.6965], ["O", 0.8696, 0.3836, 0.3037], ["O", 0.7923, 0.5529, 0.5953], ["Nb", 0.0226, 0.1561, 0.8006], ["O", 0.3992, 0.3818, 0.4652], ["O", 0.1455, 0.0571, 0.473], ["Nb", 0.0142, 0.7062, 0.3695], ["Nb", 0.7022, 0.2756, 0.6634], ["O", 0.4648, 0.8068, 0.891], ["Nb", 0.2716, 0.032, 0.8121], ["O", 0.3929, 0.0049, 0.3858], ["Nb", 0.1568, 0.7464, 0.7229], ["O", 0.9207, 0.1748, 0.3619], ["Si", 0.0043, 0.0394, 0.4928], ["O", 0.7295, 0.5501, 0.4975], ["O", 0.1409, 0.3444, 0.7792], ["O", 0.1338, 0.4992, 0.2698], ["O", 0.9837, 0.7078, 0.708], ["O", 0.7988, 0.2329, 0.6214], ["O", 0.2532, 0.5927, 0.3955], ["O", 0.2154, 0.622, 0.4924], ["O", 0.6185, 0.4077, 0.4208], ["O", 0.849, 0.4588, 0.6765], ["Nb", 0.8292, 0.2714, 0.3599], ["O", 0.1744, 0.1218, 0.7991], ["Nb", 0.1138, 0.4964, 0.4415], ["O", 0.1283, 0.6561, 0.6572], ["Nb", 0.7088, 0.802, 0.5165], ["Nb", 0.5998, 0.5102, 0.6044], ["O", 0.1507, 0.606, 0.755], ["O", 0.6677, 0.8547, 0.7041], ["O", 0.6017, 0.8931, 0.38], ["Nb", 0.5654, 0.0369, 0.3905], ["O", 0.8549, 0.9272, 0.3782], ["Nb", 0.5139, 0.8994, 0.6878], ["O", 0.6495, 0.4538, 0.314], ["Nb", 0.5827, 0.1362, 0.7864], ["Nb", 0.9931, 0.5505, 0.2739], ["O", 0.7131, 0.2175, 0.4152], ["Nb", 0.8875, 0.1485, 0.5763], ["Nb", 0.6418, 0.528, 0.3677], ["O", 0.662, 0.6812, 0.5697], ["O", 0.9521, 0.4622, 0.4882], ["O", 0.6589, 0.1276, 0.3329], ["O", 0.4419, 0.1791, 0.7909], ["Si", 0.9623, 0.0811, 0.3934], ["O", 0.8983, 0.8809, 0.5046], ["O", 0.2937, 0.6054, 0.5894], ["O", 0.1847, 0.4626, 0.6846], ["O", 0.2667, 0.8143, 0.5544], ["Nb", 0.6127, 0.1291, 0.51], ["O", 0.1595, 0.3605, 0.4437], ["O", 0.3565, 0.2063, 0.3991], ["O", 0.184, 0.8851, 0.772], ["O", 0.9951, 0.5324, 0.5891], ["O", 0.952, 0.1965, 0.8563], ["O", 0.6864, 0.6893, 0.7606], ["O", 0.9233, 0.9503, 0.8167], ["Nb", 0.2593, 0.509, 0.7469], ["Nb", 0.8531, 0.8628, 0.6562], ["H", 0.1279, 0.6235, 0.1979], ["H", 0.4984, 0.6733, 0.3219], ["H", 0.7289, 0.4684, 0.2624], ["H", 0.8005, 0.5568, 0.2161], ["H", 0.9495, 0.1754, 0.8905], ["H", 0.4956, 0.8778, 0.9151], ["H", 0.1418, 0.9789, 0.8922], ["H", 0.7849, 0.1915, 0.8453]]}, "definitions": "The barrier for holes is the channel's valence edge less the insulator's, and that for electrons is the insulator's conduction edge less the channel's. By our own rule, the glass's valence edge passes over one filled level for every 20 anions, which in oxides usually puts it 0.2 to 0.7 eV under the highest, and with nitrogen can put it further. Its conduction edge passes over up to as many empty levels that are spread over fewer than ten atoms.", "run_times": ["r²SCAN and HSE06 on the channel in our DFT code, 2 runs (3 to 12 atoms): 10 to 58 s each on 16 vCPUs (AMD EPYC).", "melt, quench and vibrations of the glass with PET-MAD, 6 runs (100 atoms): 766 to 1,734 s each on 4 vCPUs (AMD EPYC, Intel Xeon).", "r²SCAN relaxation of the glass in our DFT code, 6 runs (100 atoms): 225 to 1,044 s each on 16 vCPUs (AMD EPYC, Intel Xeon).", "levels of the glass in our DFT code, once with HSE06 and twice with dielectric-dependent PBE0, 6 runs (100 atoms): 267 to 774 s each on 16 vCPUs (AMD EPYC, Intel Xeon).", "melt and quench of the film with PET-MAD, 16 runs (126 atoms): 2,004 to 3,536 s each on 4 vCPUs (AMD EPYC).", "relaxation of the sheet on the film with PET-MAD and D3, 16 runs (162 atoms): 391 to 1,200 s each on 4 vCPUs (AMD EPYC).", "r²SCAN+rVV10 relaxation of the stack in our DFT code, 16 runs (162 atoms): 89 to 270 s each on 16 vCPUs (AMD EPYC, Intel Xeon)."]}